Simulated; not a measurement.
{"formula": "CuZnGaSe3", "space_group": "Cm", "property": "point defect", "of": {"defect": "interstitial H"}, "method": {"name": "HSE06 supercell at one k-point, with the atoms held where r²SCAN left them after a search in PBEsol, and corrected for its size", "program": "VASP 6.6.1, with our DFT code for the band gap and the permittivities, our DFT code for the step to the valence-band top, and pydefect 0.10.1 for the correction", "known_error": "Hydrogen's levels were 0.09 eV from measured ones on average in eight semiconductors. Any check of this hybrid's levels against measurement, here or in the notes, used r²SCAN's step from the supercell's highest filled level to the valence-band top. None was repeated with the hybrid's own step, which is used here. That step is calculated in our DFT code, and is taken to be the same in VASP."}, "notes": ["Only its likeliest places were calculated, so a lower one may have been missed. Only the nearest neighbours are listed, so longer bonds may be left out.", "The remaining notes are on the crystal's structure and ground state.", "r²SCAN puts Cu's and Ag's filled d levels too high, so such a compound's gap is typically 0.6 to 1.1 eV too narrow, and can close."], "caution": "Some of these results are doubtful; see the notes after them.", "structure": {"cell": {"a": 13.153, "b": 3.971, "c": 5.63, "beta": 115.33}, "sites": [["Cu", "2a", 0, 0, 0], ["Zn", "2a", 0.3358, 0, 0.3422], ["Ga", "2a", 0.6635, 0, 0.6838], ["Se", "2a", 0.1636, 0, 0.4212], ["Se", "2a", 0.4996, 0, 0.763], ["Se", "2a", 0.8347, 0, 0.0857]], "relaxed_in": "r²SCAN", "starting_structure": "a calculated one from the Materials Project"}, "values": {"host_band_gap_eV": 1.19, "stable_charges": [1, -1], "transition_levels": [{"charges": "+1/-1", "above_valence_band_eV": 0.88, "below_conduction_band_eV": 0.31}]}, "ground_state": {"method": "r²SCAN", "program": "our DFT code", "energy_above_hull_meV_per_atom": 15, "magnetic_order": "none"}, "notes_on_the_results": {"notes": ["Charges from +1 to −1 were calculated, in a supercell of 48 atoms whose images lie 9.7 Å apart. There, at one mean-value k-point, away from Γ, VASP relaxed twelve defect structures with PBEsol, and then, with r²SCAN, the best at each charge that the defect held. A relaxation stops, often at its first step in the second functional, once it is predicted to gain under 4 meV more in the first or 8 meV in the second, and that gain is counted. One that runs out of steps may have up to 50 meV left. The size correction (after Kumagai and Oba) uses a static permittivity of 10.3 to 10.9 by axis, from our DFT code's perturbation theory with r²SCAN. That functional gives this crystal a direct gap of only 0.43 eV, so the permittivity is a rough one, from a coarse k-mesh that avoids the points of high symmetry.", "VASP then ran HSE06 on three of the defect's structures and on the perfect cell, with the atoms held. Those are the states that were stable in r²SCAN or might become so, and the hybrid hasn't tested any other charge. The valence-band top is the perfect cell's highest level, moved by HSE06's own step from its k-point to the true top, and the gap of 1.2 eV is HSE06's by our DFT code. The step from the perfect cell's highest filled level to the valence-band top is 0.52 eV, by two HSE06 runs in our DFT code on r²SCAN's structures: the perfect supercell at its one k-point, and the crystal's own cell on a k-mesh. Having only one k-point shifts that level, usually downwards through the exact exchange, and counting the step from it cancels that error.", "As the Fermi level rises through the gap, the defect's charge goes from +1 to −1. (+1/−1) lies 0.88 eV above the valence-band top and 0.31 eV below the conduction-band bottom. It takes more than one electron at once (negative U), and there the charge 0 lies 0.30 eV higher by a hydrogen-like estimate.", "Counting from the valence-band top, the study from r²SCAN's energies, in the same gap, has (+1/−1) at 0.84 eV.", "At a charge of +1, it has 1 Se at 1.55 Å and 1 Cu at 1.77 Å. At a charge of −1, it has 2 Ga at 1.73 Å."]}, "run_times": {"this_property": ["Our DFT code, r²SCAN single point (6 atoms, 64 k-points): 9 s on 4 vCPUs (AMD EPYC).", "Our DFT code, HSE06 single point with band energies (6 atoms, 135 k-points, bands at 3 k-points): 2.0 min on 16 vCPUs (AMD EPYC).", "Our DFT code, r²SCAN single point with band energies (6 atoms, 135 k-points, bands at 4 k-points): 13 s on 4 vCPUs (AMD EPYC).", "Our DFT code, r²SCAN DFPT permittivity and Born charges with their ground state (6 atoms, 72 k-points): 1.7 min on 16 vCPUs (AMD EPYC).", "Our DFT code, r²SCAN DFPT Γ-point phonons with their ground state (6 atoms, 72 k-points): 6.8 min on 16 vCPUs (AMD EPYC).", "pydefect, finite-size charge corrections, 16 runs: 2 to 4 s each on 4 vCPUs, summing to 39 s.", "Our DFT code, HSE06 single point of the perfect supercell for the step to the valence-band top (48 atoms, 1 k-point): 64 s on 16 vCPUs (Intel Xeon).", "Our DFT code, HSE06 single point with band edges for the step to the valence-band top (6 atoms, 175 k-points): 54 s on 16 vCPUs (Intel Xeon).", "Its runs, timed or not, include those on the perfect crystal, and the semilocal search for the defect's structures."]}}